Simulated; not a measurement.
{"formula": "Sr2Ru2P2N", "space_group": "C2/m", "property": "optical response and colour of a metal", "method": {"name": "r²SCAN", "program": "dft", "known_error": "In our tests on 21 metals, its reflectance near 633 nm missed the measured one by 4 percentage points in the median, but by 19 to 28 in copper, TiN and AuAl₂, and in an earlier test by 38 in VN."}, "notes": ["The spectrum is that of independent particles, without local fields or spin–orbit coupling. The free electrons' damping isn't calculated, but taken as 0.1 eV. The transitions between bands are smeared by 0.1 eV, and their lifetimes, which would smooth peaks and dips, are left out.", "A reflectance is a flat surface's at normal incidence, and the colour is that of its mirror reflection in daylight. They and ε are means over polarisations. The film is free-standing and has that mean ε, and the sunlight is AM1.5G. The sphere is far smaller than the wavelength, and a value for a range is a mean over photon energy.", "The lowest plasmon is taken as the first energy at which ε₁ rises through zero with an ε₂ under 2, or under 5 if that zero is sharp. The strongest peak of energy loss can lie far higher. Over 8 eV ε₁ often grazes zero, so the plasmon can be many eV wide, and another zero could have counted. Its energy hasn't been tested against measurement."], "values": {"unscreened_plasma_energy_of_free_electrons_eV": 3.19, "least_unscreened_plasma_energy_over_polarisations_eV": 1.86, "polarisation_of_plasmon_and_onset": "in the direction in which the crystal conducts best", "lowest_plasmon_eV": 15.64, "interband_onset_eV": null, "reflectance_percent": {"450 nm": 41, "550 nm": 45, "633 nm": 46, "650 nm": 46}, "permittivity_at_633_nm": {"ε1": 0.5, "ε2": 13}, "interband_ε2": {"0.5 eV": 30, "0.75 eV": 25, "1 eV": 21, "1.25 eV": 19, "1.5 eV": 16, "2 eV": 13, "3 eV": 8.6, "5 eV": 6.2}, "colour_CIELAB": {"L*": 73, "a*": 0, "b*": 4, "C*": 4}, "sunlight_absorbed_by_an_opaque_piece_percent": 52, "daylight_through_a_10_nm_film_percent": 37, "width_of_hyperbolic_range_eV": 0.0, "absorption_of_a_small_sphere_in_water_um2_per_um3": {"400 to 700 nm": 17, "700 to 1350 nm": 6.5}, "mean_interband_ε2_from_800_to_2500_nm": 22}, "structure": {"cell": {"a": 11.395, "b": 3.885, "c": 7.064, "beta": 123.72}, "sites": [["Sr", "4i", 0.4381, 0, 0.6868], ["Ru", "4i", 0.1872, 0, 0.0682], ["P", "4i", 0.1912, 0, 0.7411], ["N", "2a", 0, 0, 0]], "relaxed_in": "r²SCAN", "starting_structure": "a calculated one from the Alexandria database"}, "ground_state": {"method": "r²SCAN", "program": "dft", "energy_above_hull_meV_per_atom": 84, "magnetic_order": "none"}, "notes_on_the_results": {"notes": ["The free electrons' plasma energy is 3.19 eV (3.7 at 21° from a, 3.7 along b and 1.9 at 12° from c). The plasmon is given for light polarised in the direction in which the crystal conducts best. That polarisation's ε₁ first rises through zero at 0.77 eV, but with an ε₂ of 40 that is too damped to count as a plasmon. The lowest zero that is sharp, or has little loss, is the plasmon at 15.64 eV.", "For light polarised in the direction in which the crystal conducts best, the ε₂ of the transitions between bands is already over 1 at 0.3 eV, the lowest energy that is looked at, so no onset is given. A clear window, in which it stays under 1 just above the plasmon, is looked for only where the plasmon lies under 5 eV.", "At 633 nm, by axis, ε is −7.0 + 18i at 11° from a, 1.4 + 17i along b and 7.1 + 5.9i at 23° from c. Depending on the polarisation, the reflectance runs from 28 to 61%, a contrast of 33 points.", "The absorption of a small sphere of it in water has no strong, clear peak between 0.5 and 5 eV, but rises to 59 μm² per μm³ by 5 eV. The sphere's plasmon needs ε₁ near −3.5 and a small ε₂.", "From 0.47 eV to 5.20 eV, ε₁ is negative for one polarisation and positive for another, and that is the widest of several such stretches. But to count as hyperbolic it has to be larger in size than ε₂ in both, and no such range is 0.05 eV wide. Within that stretch it comes nearest at 3.68 eV, where ε is −4.2 + 5.7i at 12° from a and 5.9 + 6.1i at 22° from c."]}, "run_times": {"this_property": ["r²SCAN single point with independent-particle optics (7 atoms, 450 k-points, 94 bands, k·p interpolation between the k-points): 1.9 min on 4 vCPUs (Intel Xeon)."]}}